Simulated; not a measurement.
{"formula": "NaVH3BP2O10", "space_group": "C2/c", "property": "orbital make-up of the electronic states", "method": {"name": "r²SCAN+U (U = 1 eV on V), with Löwdin's projections of the states", "program": "our DFT code", "known_error": "In our tests on eleven compounds of Cr to Ni, VASP's U, which acts on other orbitals than our DFT code's, gave the d states 1 to 9 points more of the valence edge, in one made the lowest empty state another band's, and moved the d states' centre up by up to 0.4 eV and the anion's p down by up to 0.6 in the five where those were compared, while another choice of orbitals often changes a share by 10 to 60% of itself."}, "notes": ["Our DFT code projects the states on free atoms' orbitals, made orthogonal by Löwdin's method, and our own script averages over energy, so counts and shares are approximate.", "A shell's centre is the mean energy of the middle 80% of its filled states, over all its element's atoms, and its marks are the means around their 10% and 90% points. Its count includes its share of the bonds, so a formally empty shell has one too.", "Energies are from the valence-band top, and states are counted down to −12 eV. A shell may have gaps between its marks, so its centre is a mean and needn't be a level. Weight in a distant band can pull a mark far out, and the centre too.", "The U lowers the filled states of the shell that it acts on and raises the empty ones, so these figures depend on its size.", "The shares of the highest filled and the lowest empty state are means over any states that are degenerate with them. Those within 0.3 eV can differ, since a flatter band nearby can outweigh that state.", "The rest of the states lies in shells that aren't named, such as most elements' outer s, or in no orbital, as between the atoms. Most metals' empty p shells aren't projected on, so their neighbours' counts and shares take in part of that weight.", "The remaining notes are on the crystal's structure and ground state.", "In our tests on oxides, the gap in r²SCAN with a U missed measured ones by 0.5 eV on average, and was about as often too wide as too narrow.", "r²SCAN+U can choose the wrong magnetic order, or give one to a crystal that really has none."], "caution": "Some of these results are doubtful; see the notes after them.", "structure": {"cell": {"a": 10.396, "b": 8.25, "c": 9.13, "beta": 116.09}, "sites": [["Na", "4e", 0, 0.1338, 0.25], ["V", "4c", 0.25, 0.25, 0], ["H", "4d", 0.25, 0.25, 0.5], ["H", "8f", -0.0146, 0.3251, 0.9233], ["B", "4e", 0, 0.5263, 0.25], ["P", "8f", 0.2217, 0.0687, 0.6758], ["O", "8f", 0.0588, 0.3759, 0.8998], ["O", "8f", 0.1122, 0.4182, 0.2511], ["O", "8f", 0.1613, 0.197, 0.5386], ["O", "8f", 0.171, 0.102, 0.1115], ["O", "8f", 0.1721, 0.1047, 0.8063]], "relaxed_in": "r²SCAN+U (U = 1 eV on V)", "starting_structure": "a measured one from the Crystallography Open Database"}, "values": {"filled_shells": {"V 3d": {"electrons_per_atom": 3.1, "centre_eV": -2.14, "lower_mark_eV": -6.7, "upper_mark_eV": 0.0}, "H 1s": {"electrons_per_atom": 0.4, "centre_eV": -8.48, "lower_mark_eV": -10.2, "upper_mark_eV": -5.3}, "B 2p": {"electrons_per_atom": 1.1, "centre_eV": -8.02, "lower_mark_eV": -10.1, "upper_mark_eV": -5.0}, "P 3p": {"electrons_per_atom": 1.1, "centre_eV": -6.88, "lower_mark_eV": -9.4, "upper_mark_eV": -4.3}, "O 2p": {"electrons_per_atom": 5.0, "centre_eV": -4.72, "lower_mark_eV": -8.8, "upper_mark_eV": -2.3}}, "shares_within_0.3_eV_of_the_valence_band_top_percent": {"V 3d": 76, "O 2p": 21, "P 3p": 1, "the rest": 2}, "shares_within_0.3_eV_of_the_conduction_band_bottom_percent": {"V 3d": 86, "O 2p": 12, "P 3p": 1, "the rest": 2}, "shares_of_the_highest_filled_state_percent": {"V 3d": 76, "O 2p": 22, "P 3p": 1, "the rest": 2}, "shares_of_the_lowest_empty_state_percent": {"V 3d": 86, "O 2p": 11, "P 3p": 1, "the rest": 2}}, "ground_state": {"method": "r²SCAN+U", "program": "our DFT code", "energy_above_hull_meV_per_atom": 0, "magnetic_order": "antiferromagnetic"}, "notes_on_the_results": {"notes": ["What a shell has below the lowest energy that is counted, as in the 2s bands of N, O and F, is left out, so its count can be short. That limit may run through a band here, so the marks and centres of H 1s and B 2p may depend on it.", "The remaining notes are on the crystal's structure and ground state.", "The electrons with a U may settle in several states, and this is the lowest that a search found in this cell."]}, "run_times": {"this_property": ["Our DFT code, r²SCAN+U single point with density of states (36 atoms, 48 k-points, 567-point k-mesh for the density of states, spin-polarised): 15 min on 16 vCPUs (AMD EPYC)."]}}